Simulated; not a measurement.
{"formula": "WSi", "space_group": "P2_13", "property": "Bader charges", "method": {"name": "r²SCAN, with Bader's analysis of the density", "program": "our DFT code", "known_error": "In our tests on over 100 crystals, our DFT code's and VASP's mean charges of an element differed by 0.01 e in the median, and by about 0.3 e at most, in perchlorates, where our DFT code's match a calculation with all the electrons."}, "notes": ["A Bader charge is not an oxidation state: in a salt it's usually smaller, and in an alloy it also counts how the atoms share the space.", "Our own script averages the atoms' charges, and gives any maximum of the density on a bond between two like atoms of a non-metal or metalloid to those atoms.", "Electrons between the atoms, as in an electride, count as an atom's unless the density has a maximum there.", "The values leave out spin–orbit coupling."], "caution": "The crystal's structure or ground state is in some doubt; see the notes after the results.", "structure": {"cell": {"a": 4.86}, "sites": [["W", "4a", 0.1133, 0.1133, 0.1133], ["Si", "4a", 0.4023, 0.4023, 0.4023]], "relaxed_in": "r²SCAN", "starting_structure": "a calculated one from the Alexandria database"}, "values": {"mean_charges_e": {"W": 0.26, "Si": -0.26}, "mean_basin_volumes_Å3": {"W": 15.3, "Si": 13.4}}, "ground_state": {"method": "r²SCAN", "program": "our DFT code", "energy_above_hull_meV_per_atom": 78, "magnetic_order": "none"}, "notes_on_the_results": {"notes": ["The remaining notes are on the crystal's structure and ground state.", "Another structure of this formula, one from Alexandria in space group P4/nmm, lies 71 meV per atom below the crystal."]}, "run_times": {"this_property": ["Our DFT code, r²SCAN single point with Bader charges (8 atoms, 686 k-points): 35 s on 4 vCPUs (AMD EPYC)."]}}